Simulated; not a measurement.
{"formula": "LiMgPtAl", "space_group": "F-43m", "property": "orbital make-up of the electronic states", "method": {"name": "r²SCAN, with Löwdin's projections of the states", "program": "our DFT code", "known_error": "In our tests on 61 crystals, our DFT code and VASP agreed within 0.05 eV on a centre and 1 point on a share nine times in ten, but another choice of orbitals often changes a share by 10 to 60% of itself, and typically moves a centre by 0.1 eV, or by 0.3 for an early metal's d and 0.7 for a metal's p."}, "notes": ["Our DFT code projects the states on free atoms' orbitals, made orthogonal by Löwdin's method, and our own script averages over energy, so counts and shares are approximate.", "A shell's centre is the mean energy of the middle 80% of its filled states, over all its element's atoms, and its marks are the means around their 10% and 90% points. Its count includes its share of the bonds, so a formally empty shell has one too.", "Energies are from the Fermi level, and states are counted down to −12 eV, or −17 for Al 3p. A shell may have gaps between its marks, so its centre is a mean and needn't be a level. Weight in a distant band can pull a mark far out, and the centre too.", "Densities of states are of both spins, and are converged to about 5%, except beside narrow peaks and in dips. Those at the Fermi level are averaged over about 0.1 eV, so beside a steep edge they take in its tail.", "The rest of the states lies in shells that aren't named, such as most elements' outer s, or in no orbital, as between the atoms. Most metals' empty p shells aren't projected on, so their neighbours' counts and shares take in part of that weight.", "These states are calculated without spin–orbit coupling, which would split Pt 5d."], "structure": {"cell": {"a": 6.198}, "sites": [["Li", "4a", 0, 0, 0], ["Mg", "4c", 0.25, 0.25, 0.25], ["Pt", "4b", 0.5, 0.5, 0.5], ["Al", "4d", 0.75, 0.75, 0.75]], "relaxed_in": "r²SCAN", "starting_structure": "a calculated one from the Open Quantum Materials Database"}, "values": {"filled_shells": {"Pt 5d": {"electrons_per_atom": 9.3, "centre_eV": -3.78, "lower_mark_eV": -4.8, "upper_mark_eV": -2.5}, "Al 3p": {"electrons_per_atom": 2.9, "centre_eV": -3.03, "lower_mark_eV": -5.9, "upper_mark_eV": -0.4}}, "states_at_the_fermi_level_per_eV_per_atom": 0.31, "mean_states_per_eV_per_atom_in_ranges_from_the_fermi_level": {"−1.5 to 0 eV": 0.31, "−0.3 to 0 eV": 0.32, "0 to 0.3 eV": 0.3, "0 to 1.5 eV": 0.25}, "shares_at_the_fermi_level_percent": {"Al 3p": 52, "Pt 5d": 17, "the rest": 30}, "states_at_the_fermi_level_per_eV_per_atom_of_its_element": {"Pt 5d": 0.21, "Al 3p": 0.64}}, "ground_state": {"method": "r²SCAN", "program": "our DFT code", "energy_above_hull_meV_per_atom": 0, "magnetic_order": "none"}, "notes_on_the_results": {"notes": ["Within 1.5 eV of the Fermi level the density of states, per eV and atom and averaged over about 0.1 eV, is highest (0.35) at −0.60 eV. Within 1.5 eV of the Fermi level it is lowest (0.15) at the upper end of that range."]}, "run_times": {"this_property": ["Our DFT code, r²SCAN single point with density of states (4 atoms, 10×10×10 k-mesh, 18×18×18 k-mesh for the density of states): 12 s on 4 vCPUs (Intel Xeon)."]}}